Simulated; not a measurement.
{"material": "amorphous Si₉₂Ba₈ oxynitride with 66% N", "family": "silicate glasses and oxynitrides", "design": {"base": "Si", "second": "Ba", "second_percent": 8, "third": null, "third_percent": 0, "fourth": null, "fourth_percent": 0, "nitrogen": 66}, "nominal_atomic_percent": {"Ba": 3.27, "N": 38.99, "O": 20.09, "Si": 37.65}, "method": "One cell of this glass, which learned potentials quenched from the melt and DFT then relaxed. One cell's values scatter about the glass's. Springs kept the hot anions from pairing. So fast a quench leaves more disorder than a real glass has, and the composition may really crystallise or unmix. VASP then calculated the cells in r²SCAN+rVV10 at one k-point, without spin. A cell counts as relaxed if no force is over 0.15 eV/Å. A learned potential proposes how the ions follow a strain or a field, and directions in which it slides are pinned. That can leave one cell's modulus a fifth too high. The moduli are Voigt's averages, an upper bound. Neighbours are counted within 1.32 times the cation's usual distance to its three nearest anions, and their means are over the cations. The mean bond length averages each kind of bond's median. The formation energy is from the elements' crystals and molecules, whose runs had their own cutoff and k-meshes, with no correction. The electrons' responses are plain r²SCAN's. The spectrum is of independent electrons on a finer mesh, with the empty bands raised by HSE06's shift. Tauc's line is fitted where α is 30,000 to 200,000 per cm, and no gap is given where it ends well below the cells' lowest transitions. The index is at 633 nm, from ε∞ in a finite field, with that spectrum's dispersion.", "check_against_measurements": {"summary": "Against measurements on dense films and bulk glasses of oxides and oxynitrides, this method's mean error, and its root-mean-square error in a change, were: density 1% low and 5% (45 cases); Young's modulus 18% low and 21% (29 cases); index 1% high and 3% (34 cases); dielectric constant κ 3% low and 37% (76 cases); Tauc gap 13% low and 23% (31 cases, and 1 with no value). Over amorphous materials of all sorts, they were 1% high and 2% for 50 bond lengths, and 1% high and 13% for 53 coordination numbers. No formation energy or thermal conductivity was compared.", "properties": {"density": {"bar": "met", "least_change_taken_as_resolved": "12%"}, "Young's modulus": {"bar": "missed, with an error in a change of 21% (23% among films), against a bar of 11% and 64% for predicting no change", "least_change_taken_as_resolved": "26%"}, "refractive index": {"bar": "missed, with an error in a change of 4.1% among films, against a bar of 3.5% and 19% for predicting no change", "least_change_taken_as_resolved": "7%"}, "dielectric constant κ": {"bar": "missed, with an error in a change of 37% (45% among films), against a bar of 15% and 90% for predicting no change", "least_change_taken_as_resolved": "45%"}, "Tauc gap": {"bar": "missed, with an error in a change of 23%, against a bar of 9% and 39% for predicting no change", "least_change_taken_as_resolved": "26%"}, "mean bond length": {"bar": "missed, with an error in a change of 2.7% among films, against a bar of 2% and 22% for predicting no change", "least_change_taken_as_resolved": "4%"}, "mean coordination number": {"bar": "missed, with an error in a change of 13% (15% among films), against a bar of 10% and 69% for predicting no change", "least_change_taken_as_resolved": "17%"}}}, "atoms_in_the_cell": {"Ba": 3, "N": 38, "O": 20, "Si": 37}, "density_g_per_cm3": 2.908, "youngs_modulus_gpa": 141.523, "mean_coordination": 4.2, "mean_bond_length_angstrom": 1.852, "formation_energy_ev_per_atom": -1.619, "static_dielectric_constant": 6.858, "refractive_index": 1.806, "tauc_gap_ev": 4.869, "bulk_modulus_gpa": 92.333, "shear_modulus_gpa": 56.858, "electronic_dielectric_constant": 3.184, "hse06_gap_between_levels_at_gamma_ev": 4.26, "failures": [], "structure_from_the_learned_potential": {"cubic_cell_side_angstrom": 10.954, "positions_angstrom": {"Ba": [[10.171, 0.177, 8.685], [5.246, 5.145, 10.036], [8.843, 10.76, 3.604]], "N": [[7.782, 3.433, 1.49], [6.246, 2.924, 6.574], [6.442, 10.791, 6.301], [5.471, 10.504, 9.141], [10.493, 4.566, 3.691], [0.927, 9.368, 9.992], [7.377, 8.793, 8.062], [1.507, 5.62, 2.118], [8.597, 7.423, 10.527], [5.572, 9.927, 3.709], [6.1, 10.161, 0.99], [2.629, 6.808, 6.346], [6.949, 3.872, 4.124], [4.12, 1.003, 2.005], [0.626, 6.764, 10.443], [3.659, 9.573, 10.788], [9.717, 6.37, 1.48], [8.996, 4.359, 6.005], [6.772, 8.106, 5.45], [4.674, 2.157, 8.497], [2.04, 2.578, 3.757], [2.276, 0.421, 8.768], [10.023, 2.735, 8.123], [6.137, 1.741, 10.896], [7.109, 6.324, 8.25], [7.341, 0.955, 8.357], [4.033, 4.699, 7.951], [9.255, 2.209, 10.77], [5.764, 6.276, 3.624], [7.484, 8.154, 2.513], [4.886, 3.562, 2.776], [4.439, 4.579, 5.473], [1.71, 8.426, 1.595], [9.815, 9.247, 1.258], [2.692, 8.487, 8.472], [0.24, 2.604, 5.484], [3.015, 2.404, 6.64], [10.102, 1.994, 2.81]], "O": [[10.112, 10.571, 6.079], [4.898, 7.169, 7.109], [8.376, 1.976, 5.869], [1.048, 10.76, 1.471], [10.614, 4.002, 1.126], [9.724, 4.952, 9.757], [1.713, 0.362, 5.61], [4.167, 1.302, 4.422], [3.147, 6.884, 0.244], [2.918, 9.991, 3.461], [0.381, 9.844, 3.854], [4.24, 9.335, 6.111], [6.672, 1.39, 2.575], [0.316, 7.309, 7.898], [8.58, 6.467, 4.34], [7.563, 3.566, 9.568], [6.006, 8.039, 10.242], [4.635, 8.187, 1.905], [1.195, 8.8, 6.003], [10.865, 6.408, 5.558]], "Si": [[1.15, 7.828, 9.179], [4.205, 0.007, 3.437], [2.538, 9.911, 9.482], [7.404, 7.589, 9.349], [1.879, 1.987, 5.425], [3.684, 2.363, 3.142], [0.202, 2.947, 3.754], [7.546, 3.536, 5.608], [6.715, 10.309, 7.966], [9.903, 6.252, 10.687], [5.834, 1.25, 9.278], [7.58, 2.661, 10.946], [6.004, 9.003, 2.278], [4.547, 3.397, 6.947], [9.28, 3.433, 9.424], [7.012, 1.418, 6.733], [6.679, 7.457, 7.083], [0.971, 7.238, 6.391], [3.361, 8.348, 0.951], [3.212, 1.504, 8.036], [5.354, 4.757, 4.047], [3.5, 8.162, 6.991], [9.719, 5.464, 4.891], [9.555, 2.827, 1.457], [1.522, 9.807, 2.715], [6.632, 3.06, 2.704], [10.858, 5.248, 2.18], [5.351, 9.527, 10.499], [8.841, 7.875, 1.318], [1.629, 6.655, 0.905], [3.908, 5.698, 6.636], [0.561, 10.187, 5.477], [0.384, 9.454, 0.668], [9.921, 2.977, 6.515], [5.688, 0.84, 1.345], [5.742, 9.506, 5.363], [7.122, 7.101, 3.967]]}}, "structure_relaxed_by_dft": {"cubic_cell_side_angstrom": 10.956, "positions_angstrom": {"Ba": [[10.17, 0.176, 8.693], [5.235, 5.155, 10.063], [8.834, 10.762, 3.593]], "N": [[7.783, 3.443, 1.485], [6.248, 2.915, 6.57], [6.448, 10.788, 6.305], [5.477, 10.503, 9.153], [10.498, 4.568, 3.691], [0.93, 9.371, 10.005], [7.386, 8.797, 8.062], [1.522, 5.593, 2.105], [8.598, 7.411, 10.526], [5.576, 9.936, 3.713], [6.11, 10.164, 0.992], [2.631, 6.82, 6.36], [6.94, 3.875, 4.123], [4.125, 1.0, 2.009], [0.638, 6.759, 10.448], [3.658, 9.581, 10.803], [9.729, 6.37, 1.473], [8.994, 4.355, 6.0], [6.769, 8.098, 5.447], [4.679, 2.146, 8.49], [2.032, 2.576, 3.75], [2.277, 0.421, 8.768], [10.012, 2.728, 8.115], [6.138, 1.746, 10.9], [7.109, 6.321, 8.242], [7.347, 0.951, 8.358], [4.037, 4.697, 7.956], [9.245, 2.22, 10.764], [5.778, 6.277, 3.589], [7.488, 8.155, 2.513], [4.878, 3.566, 2.776], [4.455, 4.595, 5.48], [1.703, 8.419, 1.605], [9.812, 9.254, 1.256], [2.697, 8.497, 8.484], [0.238, 2.6, 5.483], [3.02, 2.401, 6.637], [10.093, 1.993, 2.806]], "O": [[10.104, 10.577, 6.083], [4.898, 7.175, 7.115], [8.38, 1.973, 5.858], [1.065, 10.76, 1.476], [10.618, 4.0, 1.13], [9.724, 4.951, 9.75], [1.707, 0.365, 5.607], [4.159, 1.313, 4.429], [3.157, 6.891, 0.247], [2.919, 9.998, 3.469], [0.373, 9.837, 3.855], [4.247, 9.343, 6.12], [6.679, 1.403, 2.576], [0.316, 7.316, 7.909], [8.586, 6.464, 4.337], [7.554, 3.568, 9.551], [6.009, 8.03, 10.245], [4.628, 8.204, 1.921], [1.186, 8.807, 6.012], [10.868, 6.409, 5.564]], "Si": [[1.157, 7.831, 9.19], [4.208, 0.011, 3.445], [2.541, 9.919, 9.498], [7.406, 7.581, 9.344], [1.883, 1.989, 5.419], [3.678, 2.366, 3.133], [0.197, 2.94, 3.75], [7.541, 3.535, 5.602], [6.712, 10.307, 7.974], [9.913, 6.25, 10.68], [5.843, 1.248, 9.281], [7.574, 2.675, 10.941], [6.009, 9.008, 2.283], [4.553, 3.396, 6.947], [9.274, 3.433, 9.415], [7.017, 1.412, 6.735], [6.68, 7.46, 7.079], [0.97, 7.241, 6.4], [3.359, 8.358, 0.96], [3.212, 1.506, 8.037], [5.344, 4.771, 4.039], [3.502, 8.174, 7.004], [9.723, 5.461, 4.895], [9.553, 2.826, 1.451], [1.526, 9.8, 2.723], [6.628, 3.076, 2.697], [10.867, 5.25, 2.182], [5.353, 9.521, 10.508], [8.845, 7.874, 1.317], [1.639, 6.647, 0.909], [3.91, 5.702, 6.646], [0.555, 10.191, 5.475], [0.385, 9.452, 0.676], [9.914, 2.972, 6.508], [5.695, 0.84, 1.346], [5.75, 9.508, 5.365], [7.13, 7.102, 3.961]]}}, "run_times": ["melt and quench on the learned potential PET-MAD-S 1.6 (with VASP's single points, to correct its pressure), 6 runs (98 to 102 atoms): 5,511 to 6,148 s each on 4 vCPUs (AMD EPYC).", "r²SCAN+rVV10 relaxation in VASP, 6 runs (98 to 102 atoms): 179 to 630 s each on 16 vCPUs (AMD EPYC, Intel Xeon).", "r²SCAN response to a field in VASP, 4 runs (98 to 102 atoms): 808 to 1,533 s each on 16 vCPUs (AMD EPYC, Intel Xeon).", "r²SCAN+rVV10 force constants in VASP, 4 runs (98 to 102 atoms): 393 to 874 s each on 16 vCPUs (AMD EPYC).", "r²SCAN+rVV10 elastic constants in VASP, with no result: 654 s on 16 vCPUs (Intel Xeon).", "HSE06 levels in VASP, 4 runs (98 to 102 atoms): 95 to 146 s each on 16 vCPUs (AMD EPYC, Intel Xeon).", "r²SCAN optical spectrum in VASP, 4 runs (98 to 102 atoms): 429 to 741 s each on 16 vCPUs (AMD EPYC, Intel Xeon).", "r²SCAN+rVV10 elastic constants in VASP, 5 runs (98 to 102 atoms): 693 to 1,028 s each on 16 vCPUs (AMD EPYC, Intel Xeon)."]}